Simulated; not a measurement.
{"material": "amorphous Ta₆₅Zr₂₉La₆ oxide", "family": "amorphous high-κ oxides", "design": {"base": "Ta", "second": "Zr", "second_percent": 29, "third": "La", "third_percent": 6, "fourth": null, "fourth_percent": 0, "nitrogen": 0}, "nominal_atomic_percent": {"La": 1.82, "O": 69.65, "Ta": 19.73, "Zr": 8.8}, "method": "One cell of this glass, which learned potentials quenched from the melt and DFT then relaxed. One cell's values scatter about the glass's. Springs kept the hot anions from pairing. So fast a quench leaves more disorder than a real glass has, and the composition may really crystallise or unmix. VASP then calculated the cells in r²SCAN+rVV10 at one k-point, without spin. A cell counts as relaxed if no force is over 0.15 eV/Å. A learned potential proposes how the ions follow a strain or a field, and directions in which it slides are pinned. That can leave one cell's modulus a fifth too high. The moduli are Voigt's averages, an upper bound. Neighbours are counted within 1.32 times the cation's usual distance to its three nearest anions, and their means are over the cations. The mean bond length averages each kind of bond's median. The formation energy is from the elements' crystals and molecules, whose runs had their own cutoff and k-meshes, with no correction. The electrons' responses are plain r²SCAN's. The spectrum is of independent electrons on a finer mesh, with the empty bands raised by HSE06's shift. Tauc's line is fitted where α is 30,000 to 200,000 per cm, and no gap is given where it ends well below the cells' lowest transitions. The index is at 633 nm, from ε∞ in a finite field, with that spectrum's dispersion.", "check_against_measurements": {"summary": "Against measurements on dense films and bulk glasses of oxides and oxynitrides, this method's mean error, and its root-mean-square error in a change, were: density 1% low and 5% (45 cases); Young's modulus 18% low and 21% (29 cases); index 1% high and 3% (34 cases); dielectric constant κ 3% low and 37% (76 cases); Tauc gap 13% low and 23% (31 cases, and 1 with no value). Over amorphous materials of all sorts, they were 1% high and 2% for 50 bond lengths, and 1% high and 13% for 53 coordination numbers. No formation energy or thermal conductivity was compared.", "properties": {"density": {"bar": "met", "least_change_taken_as_resolved": "12%"}, "Young's modulus": {"bar": "missed, with an error in a change of 21% (23% among films), against a bar of 11% and 64% for predicting no change", "least_change_taken_as_resolved": "26%"}, "refractive index": {"bar": "missed, with an error in a change of 4.1% among films, against a bar of 3.5% and 19% for predicting no change", "least_change_taken_as_resolved": "7%"}, "dielectric constant κ": {"bar": "missed, with an error in a change of 37% (45% among films), against a bar of 15% and 90% for predicting no change", "least_change_taken_as_resolved": "57%"}, "Tauc gap": {"bar": "missed, with an error in a change of 23%, against a bar of 9% and 39% for predicting no change", "least_change_taken_as_resolved": "26%"}, "mean bond length": {"bar": "missed, with an error in a change of 2.7% among films, against a bar of 2% and 22% for predicting no change", "least_change_taken_as_resolved": "4%"}, "mean coordination number": {"bar": "missed, with an error in a change of 13% (15% among films), against a bar of 10% and 69% for predicting no change", "least_change_taken_as_resolved": "17%"}}}, "atoms_in_the_cell": {"La": 2, "O": 71, "Ta": 20, "Zr": 9}, "density_g_per_cm3": 7.163, "youngs_modulus_gpa": 86.905, "mean_coordination": 5.839, "mean_bond_length_angstrom": 2.052, "formation_energy_ev_per_atom": -3.243, "static_dielectric_constant": 21.444, "refractive_index": 2.146, "tauc_gap_ev": 4.682, "bulk_modulus_gpa": 63.655, "shear_modulus_gpa": 34.148, "electronic_dielectric_constant": 4.422, "hse06_gap_between_levels_at_gamma_ev": 4.501, "failures": [], "structure_from_the_learned_potential": {"cubic_cell_side_angstrom": 11.23, "positions_angstrom": {"La": [[5.396, 1.465, 8.948], [10.035, 3.745, 2.519]], "O": [[3.211, 10.352, 2.562], [9.5, 6.091, 9.841], [5.668, 5.573, 3.118], [5.6, 8.108, 7.684], [7.606, 0.473, 9.744], [2.665, 2.476, 8.093], [6.706, 11.084, 3.086], [2.288, 3.639, 5.536], [4.819, 10.826, 4.921], [9.77, 0.418, 3.045], [10.563, 2.251, 0.808], [2.641, 8.372, 9.206], [6.742, 7.346, 1.457], [4.961, 9.684, 0.743], [0.549, 3.692, 9.805], [5.176, 2.829, 7.265], [8.557, 4.006, 0.159], [4.567, 1.158, 1.621], [6.861, 10.93, 7.419], [1.239, 0.082, 9.114], [3.053, 3.473, 2.367], [7.245, 6.055, 5.219], [7.808, 1.423, 1.255], [6.639, 5.634, 10.521], [0.799, 4.423, 3.748], [5.825, 3.778, 1.112], [10.313, 4.957, 5.71], [4.82, 7.582, 10.37], [9.931, 1.343, 9.137], [9.523, 4.209, 8.212], [7.401, 2.927, 9.395], [2.637, 6.189, 4.957], [7.667, 3.565, 5.98], [7.149, 5.635, 8.08], [4.292, 5.554, 8.391], [4.828, 4.857, 5.374], [0.708, 1.835, 2.933], [5.843, 2.46, 4.072], [0.597, 7.415, 2.476], [10.243, 9.893, 5.688], [1.352, 5.183, 7.391], [9.06, 1.151, 6.583], [9.821, 11.124, 0.512], [3.827, 10.652, 7.25], [2.415, 8.697, 0.666], [11.182, 7.709, 8.593], [1.772, 0.496, 0.611], [7.344, 8.082, 9.759], [4.932, 7.986, 5.097], [1.3, 6.333, 10.432], [0.455, 7.26, 5.813], [10.103, 8.283, 0.26], [8.931, 9.182, 2.55], [3.283, 1.37, 4.183], [0.572, 10.06, 2.337], [3.597, 5.575, 0.293], [11.203, 2.541, 6.978], [1.464, 9.694, 7.038], [9.629, 9.8, 8.393], [9.226, 7.599, 6.99], [3.954, 2.703, 10.551], [7.529, 9.916, 0.48], [3.776, 10.931, 10.025], [9.621, 7.225, 4.029], [7.786, 4.199, 3.128], [9.876, 2.597, 4.61], [2.129, 9.13, 4.549], [7.406, 9.064, 5.268], [3.439, 7.395, 2.738], [1.079, 0.697, 5.329], [9.17, 6.045, 1.71]], "Ta": [[2.036, 2.827, 3.797], [4.347, 6.549, 4.187], [5.74, 6.636, 8.824], [1.011, 5.404, 5.521], [0.069, 0.516, 1.514], [3.569, 10.996, 0.819], [1.99, 8.734, 2.72], [8.65, 0.158, 8.209], [4.057, 3.816, 0.736], [5.158, 0.875, 3.491], [8.385, 7.488, 5.347], [9.979, 7.695, 2.089], [2.601, 10.166, 8.662], [2.843, 7.271, 10.786], [9.57, 3.359, 6.382], [11.054, 8.63, 6.877], [8.255, 10.92, 1.94], [8.059, 4.676, 9.515], [6.563, 4.281, 4.642], [6.33, 8.536, 0.145]], "Zr": [[9.433, 8.111, 9.68], [10.367, 0.6, 5.006], [0.114, 5.434, 9.042], [8.809, 1.918, 10.853], [7.141, 5.316, 1.443], [2.685, 10.796, 5.414], [0.811, 2.078, 8.703], [5.801, 9.589, 6.32], [3.652, 3.961, 7.15]]}}, "structure_relaxed_by_dft": {"cubic_cell_side_angstrom": 11.071, "positions_angstrom": {"La": [[5.167, 1.368, 8.66], [9.899, 3.88, 2.413]], "O": [[3.567, 10.305, 2.668], [9.344, 6.104, 9.747], [5.377, 5.174, 2.886], [5.417, 7.915, 7.305], [7.423, 0.378, 9.327], [2.614, 2.432, 7.932], [6.657, 10.703, 3.071], [2.139, 3.758, 5.523], [4.807, 10.569, 5.011], [9.486, 0.495, 2.922], [10.332, 2.259, 0.683], [2.545, 8.221, 9.45], [6.39, 7.225, 1.584], [5.27, 9.864, 0.691], [0.638, 3.732, 9.721], [5.078, 2.823, 6.999], [8.418, 3.889, 0.117], [4.473, 1.293, 1.635], [7.002, 10.447, 6.963], [1.155, 0.083, 9.202], [2.945, 3.369, 2.508], [7.092, 5.838, 5.103], [7.454, 1.057, 0.954], [6.545, 5.627, 10.386], [0.688, 4.429, 3.769], [5.85, 3.549, 0.914], [9.939, 5.101, 5.768], [4.692, 7.439, 10.318], [9.754, 1.342, 8.918], [9.454, 4.215, 8.182], [7.248, 2.893, 9.175], [2.457, 6.307, 4.725], [7.479, 3.486, 5.93], [6.997, 5.553, 7.921], [4.174, 5.48, 8.312], [4.621, 4.828, 5.181], [0.521, 1.933, 2.893], [5.823, 2.256, 3.971], [0.706, 7.468, 2.554], [9.991, 10.166, 6.029], [1.233, 5.336, 7.294], [8.815, 1.335, 6.399], [9.741, 10.909, 0.464], [3.668, 10.698, 7.383], [2.548, 9.042, 0.774], [0.002, 7.697, 8.629], [1.814, 0.685, 0.693], [7.08, 7.982, 9.493], [4.982, 7.765, 4.493], [1.296, 6.29, 10.684], [0.195, 7.368, 5.654], [10.339, 8.176, 0.299], [9.007, 9.007, 2.67], [3.351, 1.403, 4.308], [0.706, 10.179, 2.542], [3.612, 5.271, 0.344], [11.034, 2.54, 6.889], [1.433, 9.567, 7.011], [9.595, 9.676, 8.484], [9.044, 7.545, 7.04], [3.825, 2.478, 10.398], [7.898, 9.274, 0.356], [3.755, 10.745, 9.922], [9.593, 6.558, 3.744], [7.653, 4.128, 3.073], [9.762, 2.749, 4.573], [2.326, 9.105, 4.581], [7.697, 8.441, 4.936], [3.287, 7.173, 2.194], [1.124, 0.926, 5.153], [8.921, 6.048, 1.405]], "Ta": [[1.923, 2.699, 3.937], [4.142, 6.333, 3.823], [5.624, 6.614, 8.639], [0.862, 5.506, 5.413], [0.053, 0.662, 1.443], [3.536, 10.883, 0.759], [2.024, 8.85, 2.758], [8.556, 0.073, 7.857], [4.041, 3.481, 0.827], [5.055, 0.643, 3.421], [8.608, 6.833, 5.31], [9.928, 7.543, 2.042], [2.433, 9.928, 8.692], [2.877, 7.109, 0.06], [9.349, 3.339, 6.412], [10.743, 8.619, 6.975], [8.156, 10.605, 1.828], [7.933, 4.641, 9.393], [6.356, 4.062, 4.542], [6.208, 8.369, 0.164]], "Zr": [[9.2, 8.141, 9.785], [10.212, 0.788, 4.849], [0.182, 5.539, 9.082], [8.562, 1.824, 10.559], [6.942, 5.223, 1.388], [2.738, 10.777, 5.563], [0.778, 2.085, 8.656], [6.053, 9.097, 5.799], [3.565, 3.979, 7.037]]}}, "run_times": ["melt and quench on the learned potential PET-MAD-S 1.6 (with VASP's single points, to correct its pressure), 6 runs (102 to 103 atoms): 4,462 to 7,096 s each on 4 vCPUs (AMD EPYC, Intel Xeon).", "r²SCAN+rVV10 relaxation in VASP, 6 runs (102 to 103 atoms): 662 to 1,986 s each on 16 vCPUs (AMD EPYC, Intel Xeon).", "r²SCAN response to a field in VASP, 4 runs (102 atoms): 2,034 to 2,874 s each on 16 vCPUs (AMD EPYC, Intel Xeon).", "r²SCAN+rVV10 force constants in VASP, 4 runs (102 atoms): 489 to 1,065 s each on 16 vCPUs (AMD EPYC, Intel Xeon).", "r²SCAN+rVV10 elastic constants in VASP, 6 runs (102 to 103 atoms): 600 to 1,376 s each on 16 vCPUs (AMD EPYC).", "HSE06 levels in VASP, 4 runs (102 atoms): 270 to 503 s each on 16 vCPUs (AMD EPYC, Intel Xeon).", "r²SCAN optical spectrum in VASP, 4 runs (102 atoms): 580 to 1,138 s each on 16 vCPUs (AMD EPYC, Intel Xeon).", "r²SCAN response to a field in VASP (again, by damped steps, as the Born charges had missed their sum rule) (102 atoms): 2,576 s on 16 vCPUs (AMD EPYC)."]}